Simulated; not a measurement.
{"formula": "SrInAs", "space_group": "Pnma", "property": "phonon spectrum", "method": {"name": "harmonic phonons by finite displacements in r²SCAN+rVV10", "program": "The DFT code for the forces and phonopy 4.13 for the interpolation, with our own scripts for the force constants and sums", "known_error": "In our tests on crystals that r²SCAN makes metals without moments, the entropy at 298 K was typically 2% from the measured one and at worst 13% too low (13 crystals), the highest optical frequency at Γ, without any longitudinal shift, typically 4% and at worst 14% (14), and the zone's boundary wasn't tested."}, "notes": ["The force constants are from frozen waves at 9 distinct wavevectors, on a superlattice that is at least 18 Å across.", "The electrons are smeared by 0.15 eV, which weakens any anomaly that comes from the Fermi surface.", "The sums over the modes are given whether or not the crystal survives to each temperature, and leave out anharmonicity, thermal expansion and the electrons' part.", "The k-points can move a metal's low modes far: in our tests a denser mesh raised one by half in one metal, and made a large imaginary one real in another.", "An instability that the Fermi surface causes between the calculated wavevectors could be missed, as could a weak one to a uniform strain.", "The Debye temperature is that of a Debye spectrum with the same mean frequency, and can lie far from the usual one, which rests on the sound waves.", "The dispersion's lines are in the reciprocal axes of the conventional cell, and run from Γ up to the wave that doubles the primitive cell. A point with * is interpolated, which is least sure for the lowest branches, and can make a real mode imaginary.", "Wavevectors q are in the reciprocal axes of the conventional cell."], "caution": "Some of these results are doubtful; see the notes after them.", "values": {"has_imaginary_modes": false, "highest_frequency_cm-1": 214, "optical_frequencies_at_gamma_cm-1": [17, 37, 44, 61, 69, 80, 81, 82, 82, 83, 83, 96, 97, 101, 101, 105, 119, 120, 120, 120, 128, 128, 135, 135, 152, 157, 163, 181, 185, 203, 203, 207, 211], "frequencies_at_zone_boundary_cm-1": {"q = (1/2, 0, 1/2)": [27, 27, 50, 50, 53, 53, 58, 58, 63, 63, 83, 83, 85, 85, 94, 94, 103, 103, 110, 110, 111, 111, 115, 115, 137, 137, 153, 153, 159, 159, 183, 183, 203, 203, 212, 212], "q = (1/2, 0, 0)": [28, 28, 44, 44, 52, 52, 59, 59, 66, 66, 74, 74, 83, 83, 96, 96, 109, 109, 113, 113, 115, 115, 119, 119, 132, 132, 154, 154, 159, 159, 182, 182, 202, 202, 211, 211], "q = (0, 0, 1/2)": [31, 31, 35, 35, 38, 38, 63, 63, 80, 80, 81, 81, 85, 85, 89, 89, 99, 99, 103, 103, 121, 121, 127, 127, 134, 134, 149, 149, 163, 163, 183, 183, 204, 204, 210, 210], "q = (0, 1/2, 1/2)": [47, 47, 60, 60, 69, 69, 77, 77, 79, 79, 83, 83, 92, 92, 94, 94, 110, 110, 119, 119, 122, 122, 129, 129, 140, 140, 141, 141, 161, 161, 163, 163, 203, 203, 211, 211], "q = (1/2, 1/2, 0)": [56, 56, 56, 56, 71, 71, 71, 71, 83, 83, 83, 83, 93, 93, 93, 93, 114, 114, 114, 114, 118, 118, 118, 118, 144, 144, 144, 144, 159, 159, 159, 159, 206, 206, 206, 206], "q = (1/2, 1/2, 1/2)": [57, 57, 57, 57, 64, 64, 64, 64, 84, 84, 84, 84, 96, 96, 96, 96, 114, 114, 114, 114, 124, 124, 124, 124, 140, 140, 140, 140, 158, 158, 158, 158, 208, 208, 208, 208], "q = (0, 1/2, 0)": [60, 60, 65, 65, 75, 75, 75, 75, 80, 80, 86, 86, 86, 86, 95, 95, 108, 108, 112, 112, 121, 121, 128, 128, 132, 132, 148, 148, 161, 161, 162, 162, 203, 203, 211, 211]}, "dispersion_cm-1": {"(ζ, 0, 0)": {"ζ = 0": [0, 0, 0, 17, 37, 45, 61, 69, 80, 81, 82, 82, 83, 83, 96, 97, 101, 101, 105, 119, 120, 120, 120, 128, 128, 135, 135, 152, 157, 163, 181, 185, 203, 203, 207, 211], "ζ = 1/4*": [18, 24, 30, 34, 38, 49, 57, 68, 71, 72, 75, 79, 82, 87, 94, 102, 105, 107, 108, 118, 118, 119, 119, 122, 131, 131, 142, 155, 159, 163, 181, 184, 201, 205, 205, 213], "ζ = 1/2": [28, 28, 44, 44, 52, 52, 59, 59, 66, 66, 74, 74, 83, 83, 96, 96, 109, 109, 113, 113, 115, 115, 119, 119, 132, 132, 154, 154, 159, 159, 182, 182, 202, 202, 211, 211]}, "(0, ζ, 0)": {"ζ = 0": [0, 0, 0, 17, 37, 45, 61, 69, 80, 81, 82, 82, 83, 83, 96, 97, 101, 101, 105, 119, 120, 120, 120, 128, 128, 135, 135, 152, 157, 163, 181, 185, 203, 203, 207, 211], "ζ = 1/4*": [35, 40, 59, 59, 63, 72, 72, 74, 78, 80, 82, 82, 85, 91, 94, 95, 95, 106, 109, 111, 119, 124, 125, 128, 128, 132, 136, 154, 157, 161, 175, 175, 203, 205, 206, 213], "ζ = 1/2": [60, 60, 65, 65, 75, 75, 75, 75, 80, 80, 86, 86, 86, 86, 95, 95, 108, 108, 112, 112, 121, 121, 128, 128, 132, 132, 148, 148, 161, 161, 162, 162, 203, 203, 211, 211]}, "(0, 0, ζ)": {"ζ = 0": [0, 0, 0, 17, 37, 45, 61, 69, 80, 81, 82, 82, 83, 83, 96, 97, 101, 101, 105, 119, 120, 120, 120, 128, 128, 135, 135, 152, 157, 163, 181, 185, 203, 203, 207, 211], "ζ = 1/4*": [20, 20, 24, 32, 35, 43, 54, 73, 79, 80, 81, 82, 84, 84, 96, 97, 98, 100, 100, 106, 120, 121, 125, 130, 132, 134, 141, 152, 160, 163, 181, 185, 203, 204, 207, 212], "ζ = 1/2": [31, 31, 35, 35, 38, 38, 63, 63, 80, 80, 81, 81, 85, 85, 89, 89, 99, 99, 103, 103, 121, 121, 127, 127, 134, 134, 149, 149, 163, 163, 183, 183, 204, 204, 210, 210]}}, "density_of_states": {"bin_width_cm-1": 20, "percent_of_modes": [0, 3, 9, 15, 19, 15, 12, 9, 6, 2, 11]}, "mean_frequency_cm-1": 114, "mean_frequency_by_element_cm-1": {"Sr": 99, "In": 113, "As": 130}, "debye_temperature_of_the_mean_frequency_K": 219, "widest_gap_cm-1": 16, "branch_groups": [{"branches": 32, "range_cm-1": [0, 185], "kinetic_energy_percent": {"Sr": 37, "In": 34, "As": 29}}, {"branches": 4, "range_cm-1": [201, 214], "kinetic_energy_percent": {"As": 70, "In": 27}}], "zero_point_energy_meV_per_atom": 21.2, "vibrational_free_energy_meV_per_atom": {"50 K": 20, "100 K": 14, "200 K": -14, "298 K": -53, "600 K": -216, "1000 K": -492}, "vibrational_entropy_J_per_K_mol_atoms": {"50 K": 6.8, "100 K": 18.0, "200 K": 33.1, "298 K": 42.7, "600 K": 59.8, "1000 K": 72.5}, "isochoric_heat_capacity_J_per_K_mol_atoms": {"50 K": 11.9, "100 K": 19.7, "200 K": 23.4, "298 K": 24.2, "600 K": 24.8, "1000 K": 24.9}, "isochoric_specific_heat_at_298_K_J_per_g_K": 0.262, "mean_on_site_force_constant_N_per_m": {"Sr": 55, "In": 106, "As": 88}, "rms_displacement_along_one_axis_at_298_K_Å": {"Sr": 0.111, "In": 0.111, "As": 0.11}, "rms_displacement_along_one_axis_at_0_K_Å": {"Sr": 0.047, "In": 0.042, "As": 0.047}, "rms_displacement_by_axis_at_298_K_Å": {"Sr": {"a": 0.109, "b": 0.111, "c": 0.114}, "In": {"a": 0.112, "b": 0.12, "c": 0.099}, "As": {"a": 0.098, "b": 0.13, "c": 0.099}}}, "structure": {"cell": {"a": 7.636, "b": 4.829, "c": 9.417}, "sites": [["Sr", "4c", 0.134, 0.25, 0.1635], ["In", "4c", 0.4894, 0.25, 0.9233], ["As", "4c", 0.1481, 0.25, 0.8291]], "relaxed_in": "r²SCAN+rVV10", "starting_structure": "a calculated one from the Alexandria database"}, "ground_state": {"method": "r²SCAN+rVV10", "program": "dft", "energy_above_hull_meV_per_atom": 13, "magnetic_order": "none"}, "notes_on_the_results": {"notes": ["The zone's boundary is listed only where a wave doubles the cell. The softest mode there has 95% of its kinetic energy on In, and moves the atoms mostly along b. In moves furthest.", "It's calculated as a metal, without LO–TO splitting, so if the real crystal has a gap, the top of each band of modes may be too low."]}, "run_times": {"this_property": ["r²SCAN+rVV10 single point, 69 runs: from 19 s (12 atoms, 256 k-points) to 11 min (48 atoms, 64 k-points) on 16 vCPUs, summing to 3.4 h.", "phonopy, phonon spectrum and thermal properties from given force constants (12 atoms): 2 s on 4 vCPUs (Intel Xeon).", "phonopy, phonon density of states from given force constants (12 atoms): 2 s on 4 vCPUs (Intel Xeon).", "phonopy, phonon dispersion from given force constants (12 atoms): 1 s on 4 vCPUs (Intel Xeon).", "Together these used 54 vCPU-hours."]}}